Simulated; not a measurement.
{"material": "amorphous SiO₂/largely crystalline HfO₂ with an oxide layer of Nb, at 10.9×10¹⁴ cations/cm²", "family": "thinner and thicker dipole layers between amorphous silica and largely crystalline hafnia", "design": {"dopant": "Nb", "codopant": null, "share": 50, "cations": 12}, "added_cations_1e14_per_cm2": {"Nb": 10.88}, "method": "Learned potentials made this structure. NEP89 quenched the two films, and PET-MAD relaxed them, and then, with every mass set to 25 u, melted the middle of the stack at 5000 K, held it at 3200 K for 4.5 ps, cooled it to 1400 K in 9 ps and then to 100 K, and relaxed it. r²SCAN at 500 eV (PAW, Γ point, dipole correction) then relaxed it for up to 12 steps, towards 0.12 eV/Å. Atoms tagged 0 stayed where the potentials put them, and those tagged 2 moved as one body. The undoped stacks' and crystalline oxides' values were calculated beforehand in the DFT code, with the same PAW files. A threshold shift is the vacuum step of a blank, which is the same stack with a layer of HfO₂, less this stack's. The blank's layer has as many cations as this one. What HSE06 adds to the blank is taken from a blank with eight. No cell was tested for whether bonds still join the silica to the hafnia.", "check_against_measurements": "At this dose the method failed its check. With La, Al and Y, mean shifts from the blank were 0.37 V off, where predicting no shift gives 0.29, though the three came out in the measured order. From the stack with no layer, which wasn't the check's zero, they were 0.20 V off. The measured values were interpolated or scaled from other doses, and the other elements and quantities are unchecked at this one. No measured shift was compared for Nb.", "limits": "There is no silicon channel, gate metal or fixed charge, and the layer was put at the interface by hand. The potentials have no explicit long-range electrostatics. PET-MAD's energies favour large dipoles more than r²SCAN's do, so it probably exaggerates differences between layers. The slab's free faces can set its gap. The melt's height is fixed by an assumed volume for each oxide, which the added thickness mostly repeats.", "note": "This is one small glass. Its step scatters from glass to glass by 0.6 to 1.2 V, depending on the layer, so only the mean of many is a prediction. A state's shares are as the DFT code divides it among the atoms, and another division would give other shares.", "zero_of_the_shifts": "The blank only adds HfO₂ to HfO₂, which should shift nothing, yet its vacuum step lies 0.41 ± 0.05 V from that of the stack with no layer, for an unknown cause. So the zero of these shifts is unsure by about that much, and those from the blank were mostly more negative than the measured ones.", "threshold_shift_of_all_cells_V": {"mean": -0.447, "standard_error": 0.063, "cells": 127, "mean_from_the_stack_with_no_layer": -0.03}, "r2SCAN": {"vacuum_step_hafnia_less_silica_eV": -1.911, "slab_gap_eV": 2.99, "highest_filled_state_shares": {"O": 0.96, "Si": 0.01, "Hf": 0.0, "Nb": 0.03}, "lowest_empty_state_shares": {"O": 0.3, "Si": 0.0, "Hf": 0.02, "Nb": 0.68}, "threshold_shift_V": 0.843, "largest_force_left_eV_per_angstrom": 0.074, "dopants": {"Nb": {"effective_coordination_number": 4.76, "oxygen_bond_angstrom": 1.918, "share_of_its_oxygens_on_Si": 0.21, "share_of_its_oxygens_on_Hf": 0.31}}, "Si_O_Si_bridges": 44, "oxygens_on_one_Si": 8, "O_O_bonds": 0}, "structure_from_the_learned_potentials": {"cell_angstrom": [10.5, 10.5, 31.0], "elements": "O O Si O Si O Si O O O O Si O Si O O Si O O O O O O Si O O O O Si O O O Si Si Si O O Si O O Si O Si O O Si Si O O Si O Si Si O Si Si O O O O O O O O O O O Si O O Si Si Hf O O Hf O Hf Hf O O O O O O Hf O Hf O O O O O Hf Hf O Hf Hf O O Hf Hf O O Hf Hf Hf O O Hf O Hf O O O O O O Hf Hf O O O Hf O Hf O O O O O O O O O O O O Hf O O O Hf Hf O Nb O O O O Nb O O O O O O O Nb O Nb O O O Nb Nb Nb O O Nb O O O O O O O Nb Nb O O O Nb O O Nb", "tags": "111000110001001010101111110011110111101001001100010100001011100110110101222222112212222211212222122111211211212111222212121211211121111121121121111111111111111111111111111111111111111111", "positions_angstrom": [[6.556, 2.844, 10.163], [3.055, 5.366, 9.787], [0.598, 6.232, 10.698], [10.055, 2.446, 8.822], [4.059, 4.326, 5.872], [10.076, 6.903, 7.664], [4.327, 5.785, 10.697], [9.37, 1.14, 12.725], [9.13, 8.247, 5.786], [6.52, 6.773, 7.627], [8.006, 0.011, 5.718], [4.358, 8.706, 10.524], [5.602, 4.932, 5.806], [1.937, 6.441, 5.564], [1.21, 7.304, 9.621], [5.473, 0.71, 6.455], [5.15, 2.133, 10.408], [7.048, 4.171, 7.859], [7.402, 6.944, 12.121], [9.766, 10.467, 7.57], [8.811, 0.579, 10.084], [5.765, 8.321, 9.867], [3.469, 9.285, 9.262], [3.503, 0.398, 9.076], [4.13, 3.109, 9.64], [9.86, 7.013, 11.37], [3.003, 5.303, 5.026], [2.064, 6.485, 7.19], [9.384, 0.08, 11.501], [0.399, 2.893, 14.087], [1.741, 3.393, 8.704], [6.695, 3.877, 13.022], [3.913, 1.186, 6.299], [8.448, 7.765, 11.175], [6.831, 4.324, 9.531], [4.305, 9.734, 11.777], [1.491, 5.727, 11.97], [9.46, 9.825, 6.08], [5.623, 5.427, 9.752], [7.665, 1.368, 7.912], [1.809, 9.397, 5.822], [8.137, 7.75, 9.575], [6.841, 5.403, 6.804], [6.835, 9.361, 7.831], [8.595, 9.23, 11.833], [0.514, 3.35, 9.718], [6.793, 7.977, 8.686], [0.389, 10.054, 5.296], [3.007, 0.001, 5.589], [4.003, 0.532, 12.702], [3.948, 2.685, 5.58], [3.154, 4.081, 8.829], [1.074, 7.456, 8.025], [0.328, 6.162, 5.259], [9.141, 1.09, 8.586], [9.542, 6.713, 6.137], [8.367, 7.438, 18.128], [3.537, 4.511, 7.353], [5.024, 0.749, 9.573], [4.721, 1.853, 11.967], [0.079, 4.872, 9.971], [3.166, 1.264, 7.744], [1.465, 8.93, 7.385], [0.85, 2.621, 11.174], [3.913, 7.285, 11.115], [2.218, 7.992, 5.06], [0.481, 10.374, 11.286], [9.915, 1.627, 14.167], [8.254, 5.712, 6.024], [2.421, 0.994, 10.067], [6.946, 0.243, 6.961], [1.513, 1.111, 11.357], [9.769, 8.843, 25.536], [2.765, 2.346, 23.968], [8.014, 4.75, 25.963], [8.018, 0.936, 24.448], [9.763, 2.348, 23.965], [4.516, 0.936, 24.451], [6.412, 8.198, 18.579], [8.044, 1.244, 22.351], [2.766, 7.594, 23.951], [1.017, 9.988, 25.968], [8.059, 8.96, 22.029], [8.02, 9.992, 25.969], [9.767, 5.066, 24.148], [6.268, 8.845, 25.54], [6.266, 10.321, 24.159], [1.019, 6.182, 24.431], [4.132, 8.282, 15.898], [9.456, 3.708, 19.891], [4.514, 9.991, 25.974], [3.08, 9.344, 20.645], [9.772, 7.594, 23.948], [2.768, 3.599, 25.549], [6.266, 3.602, 25.544], [8.015, 2.306, 25.92], [2.875, 2.486, 21.891], [9.765, 3.6, 25.547], [9.768, 10.32, 24.152], [1.008, 8.894, 22.037], [4.532, 0.251, 19.904], [7.957, 5.189, 20.448], [4.518, 2.304, 25.924], [4.539, 6.914, 22.262], [6.351, 7.723, 21.851], [1.017, 0.935, 24.447], [9.726, 2.513, 21.801], [5.88, 9.198, 20.525], [1.017, 7.546, 25.907], [9.792, 7.751, 21.874], [1.017, 4.744, 25.964], [0.924, 5.264, 20.335], [8.003, 3.746, 21.935], [4.429, 3.66, 21.854], [6.267, 5.067, 24.143], [8.02, 7.552, 25.902], [6.262, 2.347, 23.964], [2.769, 5.064, 24.15], [2.701, 7.632, 21.726], [8.018, 6.185, 24.429], [6.229, 0.118, 16.043], [4.518, 4.748, 25.965], [4.601, 7.184, 18.408], [2.767, 8.843, 25.539], [0.699, 4.75, 18.329], [8.002, 10.455, 20.668], [1.013, 2.301, 25.921], [2.721, 1.322, 20.234], [0.148, 2.126, 17.436], [5.398, 2.782, 14.963], [6.269, 7.597, 23.95], [7.968, 6.398, 22.272], [1.022, 1.191, 22.312], [4.524, 1.122, 22.249], [6.311, 3.901, 20.058], [1.118, 3.626, 21.48], [4.521, 7.551, 25.902], [9.866, 9.068, 20.234], [6.158, 2.625, 21.86], [2.767, 10.319, 24.155], [0.951, 6.372, 22.287], [2.633, 6.012, 16.792], [4.518, 6.183, 24.43], [1.178, 10.391, 20.648], [2.69, 0.362, 16.588], [0.807, 0.493, 16.833], [7.73, 2.42, 17.773], [0.362, 0.571, 14.965], [1.052, 5.622, 14.865], [0.947, 10.142, 18.589], [1.11, 4.524, 13.436], [4.786, 1.998, 18.517], [7.847, 9.734, 18.779], [9.696, 7.032, 15.993], [9.625, 4.598, 16.465], [7.719, 5.652, 14.671], [2.491, 6.364, 20.234], [7.982, 4.809, 10.568], [4.76, 4.187, 13.774], [0.626, 7.446, 18.018], [4.477, 6.398, 16.784], [8.579, 1.965, 15.038], [4.279, 0.235, 14.273], [9.749, 1.071, 20.423], [7.932, 5.131, 12.505], [9.692, 8.743, 18.309], [6.033, 3.28, 18.311], [7.867, 4.919, 18.174], [9.653, 4.684, 12.855], [8.124, 6.117, 16.35], [6.706, 6.785, 20.079], [4.564, 4.965, 12.041], [2.894, 3.822, 13.708], [4.793, 5.629, 14.851], [2.42, 0.949, 12.672], [5.188, 4.632, 17.347], [9.704, 6.326, 20.374], [9.33, 3.454, 17.968], [6.751, 1.422, 14.743], [9.76, 9.789, 16.789], [6.448, 7.129, 16.685], [4.899, 9.794, 18.121], [0.731, 5.977, 16.816], [6.747, 0.639, 13.223], [6.373, 1.223, 20.379], [4.38, 10.046, 16.137]]}, "structure_after_r2SCAN": {"cell_angstrom": [10.5, 10.5, 31.0], "elements": "O O Si O Si O Si O O O O Si O Si O O Si O O O O O O Si O O O O Si O O O Si Si Si O O Si O O Si O Si O O Si Si O O Si O Si Si O Si Si O O O O O O O O O O O Si O O Si Si Hf O O Hf O Hf Hf O O O O O O Hf O Hf O O O O O Hf Hf O Hf Hf O O Hf Hf O O Hf Hf Hf O O Hf O Hf O O O O O O Hf Hf O O O Hf O Hf O O O O O O O O O O O O Hf O O O Hf Hf O Nb O O O O Nb O O O O O O O Nb O Nb O O O Nb Nb Nb O O Nb O O O O O O O Nb Nb O O O Nb O O Nb", "tags": "111000110001001010101111110011110111101001001100010100001011100110110101222222112212222211212222122111211211212111222212121211211121111121121121111111111111111111111111111111111111111111", "positions_angstrom": [[6.543, 2.828, 10.14], [3.038, 5.372, 9.752], [0.58, 6.216, 10.674], [10.055, 2.446, 8.822], [4.059, 4.326, 5.872], [10.076, 6.903, 7.664], [4.297, 5.77, 10.686], [9.289, 1.176, 12.656], [9.13, 8.247, 5.786], [6.52, 6.773, 7.627], [8.006, 0.011, 5.718], [4.344, 8.689, 10.5], [5.602, 4.932, 5.806], [1.937, 6.441, 5.564], [1.207, 7.308, 9.625], [5.473, 0.71, 6.455], [5.139, 2.124, 10.401], [7.048, 4.171, 7.859], [7.38, 6.918, 12.076], [9.766, 10.467, 7.57], [8.784, 0.554, 10.062], [5.76, 8.316, 9.864], [3.462, 9.272, 9.238], [3.489, 0.386, 9.067], [4.106, 3.106, 9.663], [9.85, 6.992, 11.364], [3.003, 5.303, 5.026], [2.064, 6.485, 7.19], [9.35, 0.07, 11.48], [0.296, 2.85, 14.099], [1.742, 3.372, 8.694], [6.615, 3.865, 12.91], [3.913, 1.186, 6.299], [8.443, 7.75, 11.166], [6.818, 4.312, 9.518], [4.276, 9.721, 11.75], [1.466, 5.654, 11.928], [9.46, 9.825, 6.08], [5.616, 5.411, 9.774], [7.665, 1.368, 7.912], [1.809, 9.397, 5.822], [8.14, 7.752, 9.566], [6.841, 5.403, 6.804], [6.835, 9.361, 7.831], [8.597, 9.208, 11.838], [0.513, 3.358, 9.702], [6.793, 7.977, 8.686], [0.389, 10.054, 5.296], [3.007, 0.001, 5.589], [3.972, 0.514, 12.67], [3.948, 2.685, 5.58], [3.148, 4.071, 8.821], [1.074, 7.456, 8.025], [0.328, 6.162, 5.259], [9.141, 1.09, 8.586], [9.542, 6.713, 6.137], [8.227, 7.401, 17.946], [3.537, 4.511, 7.353], [5.006, 0.742, 9.57], [4.709, 1.84, 11.967], [0.063, 4.878, 9.911], [3.166, 1.264, 7.744], [1.465, 8.93, 7.385], [0.854, 2.643, 11.175], [3.9, 7.275, 11.102], [2.218, 7.992, 5.06], [0.449, 10.386, 11.281], [9.817, 1.581, 14.123], [8.254, 5.712, 6.024], [2.395, 0.973, 10.05], [6.946, 0.243, 6.961], [1.49, 1.112, 11.338], [9.594, 8.801, 25.389], [2.591, 2.304, 23.82], [7.84, 4.708, 25.816], [7.843, 0.894, 24.3], [9.589, 2.306, 23.817], [4.342, 0.894, 24.304], [6.277, 8.133, 18.409], [7.863, 1.191, 22.204], [2.591, 7.551, 23.804], [0.842, 9.946, 25.821], [7.898, 8.902, 21.894], [7.846, 9.95, 25.821], [9.593, 5.024, 24.001], [6.093, 8.802, 25.393], [6.091, 10.278, 24.011], [0.844, 6.139, 24.284], [3.924, 8.171, 15.818], [9.296, 3.643, 19.778], [4.339, 9.949, 25.826], [2.912, 9.285, 20.52], [9.598, 7.552, 23.801], [2.593, 3.557, 25.402], [6.092, 3.56, 25.397], [7.84, 2.264, 25.773], [2.701, 2.439, 21.745], [9.591, 3.558, 25.399], [9.594, 10.278, 24.005], [0.838, 8.838, 21.906], [4.36, 0.198, 19.792], [7.796, 5.137, 20.312], [4.344, 2.262, 25.777], [4.371, 6.868, 22.116], [6.184, 7.675, 21.698], [0.843, 0.893, 24.299], [9.559, 2.456, 21.65], [5.732, 9.18, 20.422], [0.842, 7.503, 25.759], [9.62, 7.7, 21.724], [0.843, 4.702, 25.817], [0.756, 5.216, 20.209], [7.836, 3.695, 21.81], [4.259, 3.604, 21.71], [6.092, 5.025, 23.996], [7.845, 7.509, 25.755], [6.088, 2.304, 23.816], [2.594, 5.022, 24.003], [2.533, 7.575, 21.578], [7.843, 6.142, 24.282], [6.127, -0.118, 16.002], [4.344, 4.706, 25.817], [4.467, 7.097, 18.318], [2.592, 8.8, 25.391], [0.487, 4.699, 18.219], [7.824, 10.397, 20.531], [0.838, 2.259, 25.774], [2.544, 1.263, 20.1], [0.013, 2.097, 17.304], [5.411, 2.678, 14.917], [6.094, 7.555, 23.803], [7.793, 6.341, 22.132], [0.847, 1.137, 22.172], [4.36, 1.067, 22.092], [6.148, 3.858, 19.926], [0.956, 3.573, 21.351], [4.346, 7.508, 25.755], [9.705, 9.011, 20.097], [5.998, 2.582, 21.708], [2.592, 10.276, 24.008], [0.779, 6.318, 22.144], [2.487, 5.866, 16.781], [4.343, 6.141, 24.282], [1.011, 10.332, 20.52], [2.569, 0.293, 16.498], [0.688, 0.466, 16.709], [7.574, 2.383, 17.634], [0.276, 0.477, 14.844], [1.008, 5.575, 14.768], [0.781, 10.094, 18.459], [1.074, 4.428, 13.366], [4.576, 1.912, 18.378], [7.699, 9.674, 18.645], [9.575, 6.969, 15.842], [9.494, 4.543, 16.304], [7.581, 5.617, 14.563], [2.311, 6.321, 20.084], [7.99, 4.788, 10.524], [4.706, 4.074, 13.711], [0.479, 7.405, 17.871], [4.311, 6.304, 16.696], [8.485, 1.83, 15.025], [4.247, 0.202, 14.237], [9.577, 1.013, 20.284], [7.895, 5.096, 12.454], [9.562, 8.711, 18.16], [5.863, 3.16, 18.201], [7.774, 4.891, 18.053], [9.619, 4.643, 12.812], [7.991, 6.084, 16.236], [6.586, 6.762, 19.93], [4.452, 4.938, 12.031], [2.838, 3.68, 13.658], [4.692, 5.496, 14.812], [2.395, 0.934, 12.649], [5.06, 4.543, 17.276], [9.539, 6.273, 20.234], [9.188, 3.429, 17.837], [6.672, 1.232, 14.752], [9.617, 9.774, 16.658], [6.278, 7.052, 16.572], [4.717, 9.699, 18.031], [0.581, 5.908, 16.677], [6.715, 0.529, 13.195], [6.222, 1.202, 20.206], [4.24, 9.928, 16.065]]}, "run_times": ["melt and quench of 2 cells with the learned potential PET-MAD, 64 runs (186 atoms): 3,165 to 6,610 s each on 4 vCPUs (AMD EPYC, Intel Xeon).", "r²SCAN relaxation, 128 runs (186 atoms): 113 to 1,153 s each on 16 vCPUs (AMD EPYC, Intel Xeon).", "HSE06 single point, 4 runs (186 atoms): 591 to 1,228 s each on 16 vCPUs (AMD EPYC, Intel Xeon)."]}